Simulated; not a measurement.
{"material": "amorphous Al₆₀Si₄₀ oxide", "family": "silicate glasses and oxynitrides", "design": {"base": "Si", "second": "Al", "second_percent": 60, "third": null, "third_percent": 0, "fourth": null, "fourth_percent": 0, "nitrogen": 0}, "nominal_atomic_percent": {"Al": 22.22, "O": 62.96, "Si": 14.81}, "method": "One cell of this glass, which learned potentials quenched from the melt and DFT then relaxed. One cell's values scatter about the glass's. Springs kept the hot anions from pairing. So fast a quench leaves more disorder than a real glass has, and the composition may really crystallise or unmix. VASP then calculated the cells in r²SCAN+rVV10 at one k-point, without spin. A cell counts as relaxed if no force is over 0.15 eV/Å. A learned potential proposes how the ions follow a strain or a field, and directions in which it slides are pinned. That can leave one cell's modulus a fifth too high. The moduli are Voigt's averages, an upper bound. Neighbours are counted within 1.32 times the cation's usual distance to its three nearest anions, and their means are over the cations. The mean bond length averages each kind of bond's median. The formation energy is from the elements' crystals and molecules, whose runs had their own cutoff and k-meshes, with no correction. The electrons' responses are plain r²SCAN's. The spectrum is of independent electrons on a finer mesh, with the empty bands raised by HSE06's shift. Tauc's line is fitted where α is 30,000 to 200,000 per cm, and no gap is given where it ends well below the cells' lowest transitions. The index is at 633 nm, from ε∞ in a finite field, with that spectrum's dispersion.", "check_against_measurements": {"summary": "Against measurements on dense films and bulk glasses of oxides and oxynitrides, this method's mean error, and its root-mean-square error in a change, were: density 1% low and 5% (45 cases); Young's modulus 18% low and 21% (29 cases); index 1% high and 3% (34 cases); dielectric constant κ 3% low and 37% (76 cases); Tauc gap 13% low and 23% (31 cases, and 1 with no value). Over amorphous materials of all sorts, they were 1% high and 2% for 50 bond lengths, and 1% high and 13% for 53 coordination numbers. No formation energy or thermal conductivity was compared.", "properties": {"density": {"bar": "met", "least_change_taken_as_resolved": "12%"}, "Young's modulus": {"bar": "missed, with an error in a change of 21% (23% among films), against a bar of 11% and 64% for predicting no change", "least_change_taken_as_resolved": "26%"}, "refractive index": {"bar": "missed, with an error in a change of 4.1% among films, against a bar of 3.5% and 19% for predicting no change", "least_change_taken_as_resolved": "7%"}, "dielectric constant κ": {"bar": "missed, with an error in a change of 37% (45% among films), against a bar of 15% and 90% for predicting no change", "least_change_taken_as_resolved": "45%"}, "Tauc gap": {"bar": "missed, with an error in a change of 23%, against a bar of 9% and 39% for predicting no change", "least_change_taken_as_resolved": "26%"}, "mean bond length": {"bar": "missed, with an error in a change of 2.7% among films, against a bar of 2% and 22% for predicting no change", "least_change_taken_as_resolved": "4%"}, "mean coordination number": {"bar": "missed, with an error in a change of 13% (15% among films), against a bar of 10% and 69% for predicting no change", "least_change_taken_as_resolved": "17%"}}}, "atoms_in_the_cell": {"Al": 22, "O": 61, "Si": 14}, "density_g_per_cm3": 2.929, "youngs_modulus_gpa": 130.331, "mean_coordination": 4.389, "mean_bond_length_angstrom": 1.746, "formation_energy_ev_per_atom": -3.087, "bulk_modulus_gpa": 90.078, "shear_modulus_gpa": 51.766, "failures": [], "structure_from_the_learned_potential": {"cubic_cell_side_angstrom": 10.372, "positions_angstrom": {"Al": [[5.849, 8.902, 3.085], [1.31, 7.496, 2.534], [7.551, 4.559, 2.275], [7.962, 5.602, 4.654], [1.272, 8.224, 5.23], [0.228, 8.555, 8.327], [9.002, 7.687, 2.919], [0.271, 3.39, 9.387], [3.239, 1.847, 9.897], [0.441, 4.591, 4.29], [8.308, 2.748, 4.181], [9.371, 4.349, 6.996], [1.448, 6.13, 7.846], [8.871, 1.337, 6.5], [4.112, 9.657, 5.956], [4.019, 7.289, 7.463], [7.402, 9.352, 0.983], [5.66, 1.126, 4.47], [5.369, 1.23, 1.13], [4.849, 9.4, 9.433], [1.265, 0.582, 6.697], [3.2, 2.32, 2.678]], "O": [[4.178, 7.821, 5.709], [8.562, 5.457, 0.106], [7.554, 8.579, 2.768], [8.667, 3.007, 6.056], [4.439, 7.979, 0.023], [10.156, 1.43, 7.752], [0.915, 4.42, 0.297], [1.819, 4.375, 5.227], [0.013, 8.027, 3.966], [4.105, 2.356, 8.445], [4.844, 7.504, 3.063], [9.563, 5.277, 5.397], [6.636, 9.682, 9.464], [0.709, 10.175, 0.189], [7.795, 8.169, 7.563], [10.348, 0.784, 5.365], [0.787, 7.57, 6.874], [4.279, 9.105, 7.753], [8.006, 7.911, 0.178], [6.041, 4.734, 1.533], [2.227, 9.663, 5.719], [9.638, 1.936, 10.242], [2.34, 7.298, 4.094], [1.501, 2.021, 9.387], [8.906, 3.631, 8.678], [7.267, 4.137, 4.029], [7.984, 5.59, 7.75], [2.22, 1.819, 4.039], [4.083, 5.282, 10.204], [7.389, 1.339, 4.523], [10.097, 7.424, 1.495], [5.275, 9.769, 4.488], [2.639, 7.016, 8.908], [1.994, 9.056, 2.126], [0.765, 5.498, 2.811], [9.302, 9.698, 8.875], [8.432, 2.972, 2.101], [7.038, 6.681, 5.574], [4.253, 3.57, 6.122], [4.881, 1.759, 2.944], [2.992, 5.835, 6.898], [5.586, 6.662, 7.856], [5.845, 9.941, 1.662], [2.353, 6.475, 1.229], [0.569, 4.613, 7.891], [4.425, 2.835, 0.568], [8.53, 0.226, 1.351], [8.361, 6.036, 2.99], [7.613, 0.372, 7.171], [4.163, 5.479, 4.54], [10.165, 2.935, 3.955], [4.653, 1.075, 6.047], [1.249, 9.975, 8.204], [0.334, 0.627, 2.725], [6.342, 4.261, 9.401], [10.32, 7.086, 9.254], [4.271, 0.444, 10.217], [2.493, 1.303, 1.387], [2.741, 3.948, 2.283], [2.265, 1.932, 6.699], [6.847, 1.916, 0.435]], "Si": [[3.281, 4.753, 5.679], [6.995, 6.834, 7.161], [3.804, 2.225, 6.907], [9.279, 6.981, 0.141], [8.366, 1.749, 0.941], [7.84, 4.721, 9.19], [7.758, 9.622, 8.29], [5.243, 4.228, 0.256], [3.445, 6.755, 10.338], [0.274, 0.75, 9.266], [1.411, 0.071, 1.606], [0.662, 1.513, 4.019], [3.963, 7.043, 4.278], [1.709, 4.91, 1.584]]}}, "structure_relaxed_by_dft": {"cubic_cell_side_angstrom": 10.362, "positions_angstrom": {"Al": [[5.832, 8.892, 3.072], [1.3, 7.487, 2.54], [7.557, 4.56, 2.262], [7.944, 5.594, 4.653], [1.267, 8.218, 5.229], [0.247, 8.543, 8.335], [8.988, 7.689, 2.928], [0.274, 3.384, 9.376], [3.236, 1.845, 9.895], [0.436, 4.597, 4.292], [8.298, 2.739, 4.175], [9.359, 4.342, 6.993], [1.447, 6.115, 7.834], [8.874, 1.335, 6.493], [4.104, 9.643, 5.948], [4.016, 7.282, 7.456], [7.392, 9.332, 0.978], [5.653, 1.121, 4.468], [5.363, 1.227, 1.124], [4.848, 9.391, 9.42], [1.269, 0.586, 6.693], [3.208, 2.332, 2.667]], "O": [[4.175, 7.81, 5.702], [8.544, 5.438, 0.127], [7.536, 8.572, 2.764], [8.659, 3.002, 6.05], [4.437, 7.974, 0.021], [10.159, 1.428, 7.74], [0.892, 4.43, 0.297], [1.818, 4.373, 5.217], [0.007, 8.026, 3.971], [4.11, 2.367, 8.45], [4.824, 7.5, 3.041], [9.545, 5.276, 5.398], [6.635, 9.668, 9.454], [0.72, 10.158, 0.189], [7.799, 8.165, 7.548], [10.343, 0.79, 5.357], [0.792, 7.562, 6.872], [4.277, 9.097, 7.743], [7.984, 7.888, 0.174], [6.035, 4.736, 1.538], [2.225, 9.658, 5.708], [9.636, 1.927, 10.227], [2.329, 7.286, 4.093], [1.508, 2.022, 9.384], [8.896, 3.624, 8.675], [7.263, 4.13, 4.015], [7.978, 5.587, 7.752], [2.227, 1.823, 4.027], [4.061, 5.275, 10.195], [7.384, 1.325, 4.507], [10.081, 7.427, 1.501], [5.259, 9.759, 4.477], [2.629, 7.012, 8.899], [1.995, 9.047, 2.143], [0.759, 5.505, 2.814], [9.305, 9.687, 8.874], [8.43, 2.967, 2.091], [7.015, 6.672, 5.569], [4.263, 3.567, 6.119], [4.882, 1.757, 2.942], [2.998, 5.826, 6.896], [5.583, 6.665, 7.866], [5.836, 9.929, 1.65], [2.339, 6.48, 1.228], [0.572, 4.597, 7.882], [4.42, 2.832, 0.582], [8.528, 0.21, 1.339], [8.355, 6.035, 2.991], [7.613, 0.382, 7.169], [4.165, 5.469, 4.53], [10.154, 2.944, 3.947], [4.657, 1.067, 6.047], [1.26, 9.966, 8.198], [0.332, 0.642, 2.714], [6.324, 4.258, 9.394], [10.304, 7.072, 9.251], [4.27, 0.445, 10.199], [2.501, 1.302, 1.385], [2.737, 3.955, 2.272], [2.274, 1.934, 6.691], [6.843, 1.91, 0.429]], "Si": [[3.284, 4.745, 5.671], [6.99, 6.83, 7.16], [3.816, 2.222, 6.909], [9.265, 6.965, 0.149], [8.364, 1.739, 0.937], [7.826, 4.709, 9.187], [7.762, 9.615, 8.282], [5.229, 4.23, 0.264], [3.434, 6.754, 10.331], [0.277, 0.746, 9.26], [1.417, 0.071, 1.61], [0.667, 1.524, 4.011], [3.955, 7.033, 4.266], [1.696, 4.915, 1.582]]}}, "run_times": ["melt and quench on the learned potential PET-MAD-S 1.6 (with VASP's single points, to correct its pressure), 4 runs (100 atoms): 6,080 to 8,054 s each on 4 vCPUs (AMD EPYC).", "r²SCAN+rVV10 relaxation in VASP, 6 runs (97 to 100 atoms): 155 to 364 s each on 16 vCPUs (AMD EPYC, Intel Xeon).", "r²SCAN response to a field in VASP, 4 runs (97 to 100 atoms): 439 to 1,642 s each on 16 vCPUs (AMD EPYC, Intel Xeon).", "r²SCAN+rVV10 force constants in VASP, 4 runs (97 to 100 atoms): 349 to 733 s each on 16 vCPUs (AMD EPYC).", "r²SCAN+rVV10 elastic constants in VASP, 6 runs (97 to 100 atoms): 532 to 925 s each on 16 vCPUs (AMD EPYC, Intel Xeon).", "HSE06 levels in VASP, 4 runs (97 to 100 atoms): 79 to 118 s each on 16 vCPUs (AMD EPYC, Intel Xeon).", "r²SCAN optical spectrum in VASP, 4 runs (97 to 100 atoms): 299 to 485 s each on 16 vCPUs (AMD EPYC).", "melt and quench on the learned potential PET-MAD-S 1.6, 2 runs (97 atoms): 4,345 to 4,425 s each on 4 vCPUs (Intel Xeon)."]}